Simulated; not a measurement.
{"formula": "SrPd7Sn2P2", "space_group": "C2/m", "property": "relaxed structure and formation energy", "method": {"name": "r²SCAN", "program": "dft", "known_error": "On alloys and other crystals with few anions or none in our tests, it missed measured formation enthalpies by 0.05 eV per atom and volumes by 1.5% on average. Its competing phases and elements may have used any of our builds. Put on one zero, their energies agreed within 0.13 meV per atom in nine of ten, but about one magnetic run in fifty ended in another state."}, "notes": ["DFT took every step of the relaxation. No distortion of lower symmetry was looked for, except any that an order of spins or orbitals brings, so the crystal may be unstable against one.", "The values with spin–orbit coupling rest on a further run, with no atom moved. All the others leave it out.", "The hull is built from a list of measured and predicted phases of these elements, in the same method. Most of those were relaxed by a learned potential and then loosely by DFT, which in a few left the potential's cell as it was.", "In our tests the cohesive energies of 22 transition metals missed by 0.4 eV per atom on average, and a compound carries its elements' errors in proportion.", "The states at the Fermi level are averaged over about 0.1 eV.", "A label such as Pd1 counts that element's sites, in the structure's order.", "Our list of phases has no other structure of this formula, so none was compared.", "r²SCAN puts grey tin, the reference for Sn, about 0.1 eV per atom too far below white tin, the metal (against the real difference in Mehl et al., arXiv:2010.07168). So a metal's formation energy can be about 0.1 eV too high for each Sn atom, as our fit to measured intermetallics also finds, with a wide scatter. That changes its energy above the hull only where elemental Sn is a competing phase."], "caution": "Some of these results are doubtful; see the notes after them.", "values": {"formation_energy_eV_per_atom": -0.587, "energy_above_hull_meV_per_atom": 111, "cohesive_energy_eV_per_atom": 4.24, "band_gap_eV": 0.0, "states_at_fermi_level_per_eV_per_atom": 0.39, "unenhanced_sommerfeld_coefficient_mJ_per_K2_per_mol_of_atoms": 0.93, "density_g_per_cm3": 8.28, "volume_Å3_per_atom": 18.92, "magnetic_order": "none", "formation_energy_with_spin_orbit_eV_per_atom": -0.582, "band_gap_with_spin_orbit_eV": 0.0, "states_at_fermi_level_with_spin_orbit_per_eV_per_atom": 0.4, "dimensions_of_bonding": 3, "is_polar": false, "nearest_neighbours_Å": {"Pd–P": 2.27, "Pd–Sn": 2.62, "Sr–Pd": 3.08}, "neighbours": {"Sr": "8 Pd (2 at 3.08, 2 at 3.15 and 4 at 3.42 Å) and 2 P at 3.24 Å [4 more P at 3.82 Å]", "Pd1": "2 P at 2.27 Å (180° apart) and 4 Sr (2 at 3.08 and 2 at 3.15 Å)", "Pd2": "1 P at 2.59 Å, 5 Sn (1 at 2.62 and 4 at 3.01 to 3.29 Å) and 5 Pd (2 at 2.80, 2 at 2.87 and 1 at 2.89 Å)", "Pd3": "2 P at 2.34 and 2.36 Å (139° apart), 2 Sn at 2.75 and 2.76 Å, 6 Pd at 2.80 to 3.16 Å and 1 Sr at 3.42 Å", "Sn": "9 Pd at 2.62 to 3.29 Å and 1 Sn at 3.25 Å", "P": "6 Pd at 2.27 to 2.59 Å and 1 Sr at 3.24 Å"}, "lowest_mixture_of_other_formulas": [{"formula": "Sr2Pd4P3", "space_group": "I-4m2", "share_of_atoms": 0.375, "formation_energy_eV_per_atom": -0.967, "structure_is_by_analogy": true}, {"formula": "Pd5Sn3", "space_group": "C2/c", "share_of_atoms": 0.333, "formation_energy_eV_per_atom": -0.523, "structure_is_by_analogy": true}, {"formula": "Pd5SnP", "space_group": "P4/mmm", "share_of_atoms": 0.292, "formation_energy_eV_per_atom": -0.552, "structure_is_from": "the Materials Project"}], "energy_above_that_mixture_meV_per_atom": 111, "lower_form_from_a_second_start": {"space_group": "C2/m", "cell": {"a": 5.885, "b": 5.874, "c": 13.223, "beta": 100.86}, "sites": [["Sr", "2a", 0, 0, 0], ["Pd", "2b", 0, 0.5, 0], ["Pd", "4i", 0.3785, 0, 0.5869], ["Pd", "8j", 0.1971, 0.2465, 0.7416], ["Sn", "4i", 0.1195, 0, 0.4003], ["P", "4i", 0.4891, 0, 0.8274]]}}, "structure": {"cell": {"a": 6.303, "b": 6.15, "c": 11.728, "beta": 92.61}, "sites": [["Sr", "2a", 0, 0, 0], ["Pd", "2b", 0, 0.5, 0], ["Pd", "4i", 0.3617, 0, 0.595], ["Pd", "8j", 0.1079, 0.2428, 0.7467], ["Sn", "4i", 0.1598, 0, 0.3951], ["P", "4i", 0.3689, 0, 0.8164]], "relaxed_in": "r²SCAN", "before_relaxation": {"source": "a calculated one from the Alexandria database", "space_group": "C2/m", "cell": {"a": 6.515, "b": 6.103, "c": 11.639, "beta": 92.12}, "sites": [["Sr", "2a", 0, 0, 0], ["Pd", "2b", 0, 0.5, 0], ["Pd", "4i", 0.3589, 0, 0.5946], ["Pd", "8j", 0.1066, 0.2486, 0.7494], ["Sn", "4i", 0.1551, 0, 0.3941], ["P", "4i", 0.3594, 0, 0.8166]]}}, "notes_on_the_results": {"notes": ["Started from a learned potential's guess instead, DFT relaxes the crystal into another form, with space group C2/m and 18.70 Å³ per atom, which is 5 meV per atom lower.", "Neighbours in that form: Sr has 4 Pd at 2.94 Å and 2 P at 3.42 Å [4 more P at 3.71 Å]. Pd1 has 2 P at 2.27 Å (180° apart) and 4 Sr at 2.94 Å. Pd2 has 5 Sn at 2.64 to 2.97 Å and 5 Pd (2 at 2.87, 2 at 2.91 and 1 at 2.93 Å). Pd3 has 2 P at 2.35 and 2.37 Å (124° apart), 2 Sn at 2.77 and 2.79 Å and 6 Pd at 2.87 to 2.98 Å. Sn has 9 Pd at 2.64 to 2.97 Å and 1 Sn at 3.21 Å. P has 5 Pd (1 at 2.27, 2 at 2.35 and 2 at 2.37 Å) and 1 Sr at 3.42 Å.", "The other values and the later notes are of the crystal, and not of that form.", "The formation energy is relative to fcc Sr (ferromagnetic in r²SCAN, unlike the real metal; the moments lower that metal by about 8 meV per Sr atom), fcc Pd (ferromagnetic in r²SCAN, unlike the real metal; the moments lower that metal by about 10 meV per Pd atom), grey Sn and black P (measured enthalpies usually start from red P or else from white P, which lies higher).", "No lower state came from starting with parallel spins."]}, "run_times": {"relaxation_and_ground_state": ["The learned potential PET-MAD, first guess at the structure, which DFT may not use (12 atoms): 17 s on 4 vCPUs (AMD EPYC).", "r²SCAN single point, 7 runs (12 atoms): from 10 s (48 k-points, spin-polarised) to 29 s (180 k-points, light settings) on 4 vCPUs, summing to 1.8 min.", "r²SCAN single point, 13 runs: from 8 s (12 atoms, 484 k-points) to 38 s (24 atoms, 90 k-points, spin-polarised, light settings) on 16 vCPUs, summing to 3.7 min.", "r²SCAN relaxation, 3 runs (12 atoms): from 9 s (64 k-points, 4 steps) to 26 s (192 k-points, 8 steps) on 16 vCPUs (Intel Xeon), summing to 52 s.", "r²SCAN single point with band energies (12 atoms, 196 k-points, bands at 283 k-points): 27 s on 16 vCPUs (Intel Xeon).", "r²SCAN single point with density of states (12 atoms, 120 k-points, 960-point k-mesh for the density of states): 10 s on 16 vCPUs (AMD EPYC).", "r²SCAN+SOC single point with density of states (12 atoms, 120 k-points, 960-point k-mesh for the density of states): 2.7 min on 16 vCPUs (Intel Xeon).", "Together these used 2.2 vCPU-hours."]}}